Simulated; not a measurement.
{"formula": "MgNi4Bi", "space_group": "F-43m", "property": "relaxed structure and formation energy", "method": {"name": "r²SCAN", "program": "dft", "known_error": "On alloys and other crystals with few anions or none in our tests, it missed measured formation enthalpies by 0.05 eV per atom and volumes by 1.5% on average. Its competing phases and elements may have used any of our builds. Put on one zero, their energies agreed within 0.13 meV per atom in nine of ten, but about one magnetic run in fifty ended in another state."}, "notes": ["A learned potential took the relaxation's first steps, and DFT finished it. No distortion of lower symmetry was looked for, except any that an order of spins or orbitals brings, so the crystal may be unstable against one.", "The hull is built from a list of measured and predicted phases of these elements, in the same method. Most of those were relaxed by a learned potential and then loosely by DFT, which in a few left the potential's cell as it was.", "In our tests the cohesive energies of 22 transition metals missed by 0.4 eV per atom on average, and a compound carries its elements' errors in proportion.", "Without spin–orbit coupling, which lowers free atoms of Tl, Pb, Bi and Po, the cohesive energy is too high.", "The states at the Fermi level are averaged over about 0.1 eV.", "The formation energy is relative to hcp Mg, ferromagnetic fcc Ni and rhombohedral Bi.", "Our list of phases has no other structure of this formula, so none was compared."], "values": {"formation_energy_eV_per_atom": 0.038, "energy_above_hull_meV_per_atom": 144, "cohesive_energy_eV_per_atom": 3.73, "band_gap_eV": 0.0, "states_at_fermi_level_per_eV_per_atom": 0.86, "unenhanced_sommerfeld_coefficient_mJ_per_K2_per_mol_of_atoms": 2.04, "density_g_per_cm3": 9.39, "volume_Å3_per_atom": 13.79, "magnetic_order": "none", "formation_energy_with_spin_orbit_eV_per_atom": 0.074, "band_gap_with_spin_orbit_eV": 0.0, "states_at_fermi_level_with_spin_orbit_per_eV_per_atom": 0.81, "dimensions_of_bonding": 3, "is_polar": false, "nearest_neighbours_Å": {"Ni–Ni": 2.43, "Mg–Ni": 2.87, "Ni–Bi": 2.87}, "neighbours": {"Mg": "12 Ni at 2.87 Å and 4 Bi at 3.00 Å", "Ni": "6 Ni (3 at 2.43 and 3 at 2.46 Å), 3 Mg at 2.87 Å and 3 Bi at 2.87 Å [icosahedron]", "Bi": "12 Ni at 2.87 Å and 4 Mg at 3.00 Å"}, "lowest_mixture_of_other_formulas": [{"formula": "MgNiBi", "space_group": "F-43m", "share_of_atoms": 0.5, "formation_energy_eV_per_atom": -0.21, "structure_is_from": "the Materials Project"}, {"formula": "Ni", "share_of_atoms": 0.5}], "energy_above_that_mixture_meV_per_atom": 144}, "structure": {"cell": {"a": 6.918}, "sites": [["Mg", "4a", 0, 0, 0], ["Ni", "16e", 0.6257, 0.6257, 0.6257], ["Bi", "4c", 0.25, 0.25, 0.25]], "relaxed_in": "r²SCAN", "before_relaxation": {"source": "a calculated one from the Alexandria database", "space_group": "F-43m", "cell": {"a": 7.007}, "sites": [["Mg", "4a", 0, 0, 0], ["Ni", "16e", 0.6258, 0.6258, 0.6258], ["Bi", "4c", 0.25, 0.25, 0.25]]}}, "notes_on_the_results": {"notes": ["The values with spin–orbit coupling rest on a further run, with no atom moved. All the others leave it out. In our tests on four compounds of Pb, formation energies lay 0.12 eV per atom below measured enthalpies on average without the coupling, and 0.03 below with it. The coupling's change in the states at the Fermi level is only rough, above all near a band's edge, since its tetrahedra aren't corrected for the bands' curvature.", "No lower state came from starting with parallel or opposed spins. The first, coarse run had moments, which died in the relaxation."]}, "run_times": {"relaxation_and_ground_state": ["The learned potential PET-OMat, first guess at the structure, which DFT may not use (6 atoms): 8 s on 4 vCPUs (Intel Xeon).", "r²SCAN single point, 13 runs: from 4 s (6 atoms, 432 k-points, light settings) to 31 s (12 atoms, 216 k-points, spin-polarised, light settings) on 4 vCPUs, summing to 2.7 min.", "r²SCAN relaxation, 2 runs (6 atoms, 432 k-points, spin-polarised, 5 steps): 11 to 13 s each on 4 vCPUs.", "r²SCAN single point with band energies (6 atoms, 8×8×8 k-mesh, bands at 108 k-points): 10 s on 4 vCPUs (AMD EPYC).", "r²SCAN single point with density of states (6 atoms, 6×6×6 k-mesh, 12×12×12 k-mesh for the density of states): 11 s on 4 vCPUs (Intel Xeon).", "r²SCAN+SOC single point with density of states (6 atoms, 6×6×6 k-mesh, 12×12×12 k-mesh for the density of states): 11 s on 16 vCPUs (AMD EPYC).", "Together these used 17 vCPU-minutes."]}}